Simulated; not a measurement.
{"material": "amorphous SiO₂/largely crystalline HfO₂ with an oxide layer of In", "family": "dipole layers between amorphous silica and largely crystalline hafnia", "design": {"dopant": "In", "codopant": null, "share": 50}, "added_cations_1e14_per_cm2": {"In": 7.26}, "method": "Learned potentials made this structure. NEP89 quenched the two films, and PET-MAD relaxed them, and then, with every mass set to 25 u, melted the middle of the stack at 5000 K, held it at 3200 K for 4.5 ps, cooled it to 1400 K in 9 ps and then to 100 K, and relaxed it. r²SCAN at 500 eV (PAW, Γ point, dipole correction) then relaxed it for up to 12 steps, towards 0.12 eV/Å. Atoms tagged 0 stayed where the potentials put them, and those tagged 2 moved as one body. The undoped stacks' and crystalline oxides' values were calculated beforehand in the DFT code, with the same PAW files. A threshold shift is the vacuum step of a blank, which is the same stack with a layer of HfO₂, less this stack's.", "check_against_measurements": "This method missed its check: for six elements, differences between mean shifts were 0.32 V off, where 0.25 was allowed and predicting no change gives 0.44. That supports a large change's direction, and not its size. The other quantities are unchecked. No measured shift was compared for In.", "limits": "There is no silicon channel, gate metal or fixed charge, and the layer was put at the interface by hand. The potentials have no explicit long-range electrostatics. PET-MAD's energies favour large dipoles more than r²SCAN's do, so it probably exaggerates differences between layers. The slab's free faces can set its gap. The melt's height is fixed by an assumed volume for each oxide, which the added thickness mostly repeats.", "note": "This is one small glass. Its step scatters from glass to glass by 0.6 to 1.2 V, depending on the layer, so only the mean of many is a prediction. A state's shares are as the DFT code divides it among the atoms, and another division would give other shares.", "zero_of_the_shifts": "The blank only adds HfO₂ to HfO₂, which should shift nothing, yet its vacuum step lies 0.26 ± 0.05 V from that of the stack with no layer, for an unknown cause. So the zero of these shifts is unsure by about that much, and those from the blank were mostly more negative than the measured ones. This layer's mean shift is negative from the blank and positive from the stack with no layer, so the calculation doesn't show which way it moves a threshold.", "threshold_shift_of_all_cells_V": {"mean": -0.026, "standard_error": 0.066, "cells": 124, "mean_from_the_stack_with_no_layer": 0.25}, "r2SCAN": {"vacuum_step_hafnia_less_silica_eV": -1.612, "slab_gap_eV": 2.811, "highest_filled_state_shares": {"O": 0.96, "Si": 0.01, "Hf": 0.0, "In": 0.03}, "lowest_empty_state_shares": {"O": 0.57, "Si": 0.04, "Hf": 0.03, "In": 0.36}, "threshold_shift_V": 0.441, "largest_force_left_eV_per_angstrom": 0.109, "dopants": {"In": {"effective_coordination_number": 4.66, "oxygen_bond_angstrom": 2.124, "share_of_its_oxygens_on_Si": 0.43, "share_of_its_oxygens_on_Hf": 0.57}}, "Si_O_Si_bridges": 39, "oxygens_on_one_Si": 18, "O_O_bonds": 0}, "structure_from_the_learned_potentials": {"cell_angstrom": [10.5, 10.5, 29.0], "elements": "O O O O O Si Si O O O O O O O Si O O Si O O O Si Si Si Si O O Si O O O Si O Si O O O O O O O Si O O O Si O Si O O Si Si O O Si O Si O O Si Si O O O Si O Si O O Si O Si Hf Hf Hf Hf Hf O O O O Hf O O Hf O Hf Hf Hf O O O O Hf O Hf O O O O O O O O O O O O O O O Hf Hf O Hf O Hf O O O Hf O Hf O O O O Hf O Hf O Hf Hf Hf O O O O O O O O O Hf In O In In In O O O O O In O O O O In In In O O", "tags": "11101111001111100001111010001011000001101101100001000001001011000110000121212121212221212211122211122221221121121221221211112211111121221221221111111111111111111111", "positions_angstrom": [[0.656, 2.738, 14.758], [2.702, 10.108, 10.557], [2.434, 4.542, 10.006], [6.349, 4.383, 5.832], [6.832, 8.896, 9.458], [4.477, 8.202, 16.741], [1.076, 7.322, 11.893], [6.452, 1.51, 17.793], [3.03, 7.819, 6.184], [0.044, 4.913, 8.562], [0.084, 0.467, 9.772], [8.082, 5.968, 13.601], [7.35, 9.223, 12.123], [5.02, 4.945, 10.896], [1.347, 1.24, 14.901], [4.617, 9.996, 6.352], [5.6, 1.878, 5.838], [1.66, 4.864, 8.618], [2.139, 3.711, 7.586], [1.884, 7.633, 10.51], [7.858, 5.198, 11.164], [7.374, 5.048, 14.753], [2.448, 8.878, 9.555], [7.954, 4.515, 6.096], [6.525, 4.972, 10.217], [3.749, 8.804, 8.533], [10.024, 2.492, 7.518], [2.183, 3.877, 5.965], [6.663, 3.386, 9.717], [4.959, 3.397, 7.911], [10.28, 1.517, 12.002], [8.99, 5.605, 12.277], [3.728, 3.622, 5.535], [8.817, 10.15, 6.232], [9.662, 0.844, 5.5], [1.021, 2.878, 5.37], [1.15, 9.013, 8.531], [3.112, 4.404, 15.051], [6.499, 6.252, 9.198], [2.187, 6.271, 8.023], [10.016, 6.765, 11.76], [3.715, 3.938, 10.842], [5.723, 0.973, 8.311], [9.284, 8.787, 10.129], [5.242, 1.13, 14.21], [6.803, 7.678, 8.383], [1.872, 5.429, 5.557], [10.202, 9.527, 9.014], [5.679, 7.827, 7.214], [5.861, 4.459, 14.362], [5.149, 3.364, 6.284], [10.038, 2.383, 5.89], [9.385, 9.998, 7.733], [8.171, 4.303, 7.711], [5.798, 0.552, 6.728], [4.27, 2.502, 10.201], [9.48, 3.697, 8.46], [8.848, 3.365, 5.35], [10.016, 4.433, 12.811], [4.233, 8.568, 7.019], [7.843, 9.49, 10.609], [9.359, 2.93, 9.895], [7.244, 10.468, 6.349], [8.555, 5.945, 5.579], [9.135, 7.288, 6.299], [3.141, 3.637, 12.317], [5.468, 2.44, 9.089], [8.223, 7.359, 7.658], [0.26, 7.228, 6.476], [1.817, 6.752, 6.512], [8.934, 8.699, 5.497], [9.512, 1.444, 10.551], [0.96, 1.294, 23.214], [4.954, 4.815, 19.52], [3.554, 3.044, 22.129], [2.349, 10.196, 17.953], [8.802, 6.544, 22.106], [9.316, 3.083, 19.831], [2.438, 4.792, 21.834], [6.487, 3.015, 19.855], [7.683, 4.795, 21.821], [4.856, 4.926, 16.097], [4.925, 3.048, 23.603], [7.367, 10.038, 23.639], [6.219, 1.292, 23.225], [8.902, 10.098, 19.924], [3.555, 6.546, 22.126], [10.281, 1.15, 19.51], [8.8, 10.044, 22.105], [2.111, 3.041, 23.65], [0.861, 6.743, 18.888], [5.907, 8.055, 17.502], [0.287, 0.028, 14.725], [6.22, 4.794, 23.223], [10.169, 3.043, 23.581], [0.964, 4.791, 23.216], [6.269, 9.957, 19.312], [1.543, 8.647, 16.771], [6.164, 4.534, 17.805], [4.964, 1.3, 21.644], [4.965, 8.294, 21.642], [7.368, 6.544, 23.637], [2.11, 6.544, 23.643], [3.789, 10.047, 20.025], [7.684, 8.293, 21.818], [10.211, 1.297, 21.624], [1.523, 1.667, 18.777], [3.945, 6.853, 16.037], [10.212, 8.298, 21.626], [4.008, 0.947, 17.943], [7.725, 1.852, 13.032], [6.221, 8.291, 23.221], [10.269, 4.991, 19.356], [7.368, 3.045, 23.639], [0.963, 8.295, 23.214], [3.848, 6.517, 20.068], [3.553, 10.047, 22.125], [4.924, 10.047, 23.598], [6.29, 6.547, 19.519], [2.109, 10.044, 23.647], [5.225, 0.884, 16.2], [8.756, 4.888, 18.011], [7.716, 10.156, 17.9], [3.515, 8.302, 18.115], [10.17, 6.545, 23.58], [4.924, 6.545, 23.602], [3.88, 3.034, 19.848], [7.49, 6.528, 17.931], [8.979, 6.507, 19.954], [1.981, 6.387, 17.267], [8.956, 1.314, 17.949], [5.162, 1.284, 19.557], [8.801, 3.045, 22.106], [4.981, 8.249, 19.589], [2.436, 1.296, 21.831], [10.212, 4.792, 21.628], [1.123, 4.484, 17.884], [2.439, 8.298, 21.833], [4.962, 4.798, 21.643], [2.449, 1.158, 13.676], [10.168, 10.05, 23.579], [7.683, 1.293, 21.828], [0.952, 6.394, 15.531], [7.714, 3.091, 18.323], [1.373, 4.8, 13.988], [3.618, 5.015, 17.85], [0.911, 8.477, 14.839], [9.312, 2.699, 13.804], [7.029, 0.106, 13.63], [1.92, 6.367, 12.834], [8.572, 8.282, 17.826], [0.86, 9.864, 19.213], [4.259, 9.586, 15.987], [7.048, 10.355, 15.919], [10.064, 8.287, 19.457], [2.094, 1.142, 16.344], [4.523, 2.834, 16.262], [6.879, 6.074, 15.968], [0.957, 8.764, 12.748], [1.47, 0.265, 12.013], [2.67, 2.973, 17.631], [4.129, 2.836, 13.894], [8.298, 3.856, 15.304], [8.099, 0.612, 10.444]]}, "structure_after_r2SCAN": {"cell_angstrom": [10.5, 10.5, 29.0], "elements": "O O O O O Si Si O O O O O O O Si O O Si O O O Si Si Si Si O O Si O O O Si O Si O O O O O O O Si O O O Si O Si O O Si Si O O Si O Si O O Si Si O O O Si O Si O O Si O Si Hf Hf Hf Hf Hf O O O O Hf O O Hf O Hf Hf Hf O O O O Hf O Hf O O O O O O O O O O O O O O O Hf Hf O Hf O Hf O O O Hf O Hf O O O O Hf O Hf O Hf Hf Hf O O O O O O O O O Hf In O In In In O O O O O In O O O O In In In O O", "tags": "11101111001111100001111010001011000001101101100001000001001011000110000121212121212221212211122211122221221121121221221211112211111121221221221111111111111111111111", "positions_angstrom": [[0.51, 2.663, 14.725], [2.706, 10.086, 10.533], [2.416, 4.542, 10.004], [6.349, 4.383, 5.832], [6.821, 8.91, 9.417], [4.438, 8.115, 16.4], [1.119, 7.251, 11.804], [6.468, 1.463, 17.437], [3.03, 7.819, 6.184], [0.044, 4.913, 8.562], [0.073, 0.466, 9.781], [8.168, 5.898, 13.484], [7.407, 9.125, 12.051], [5.012, 4.947, 10.848], [1.206, 1.17, 14.721], [4.617, 9.996, 6.352], [5.6, 1.878, 5.838], [1.66, 4.864, 8.618], [2.139, 3.711, 7.586], [1.945, 7.582, 10.447], [7.88, 5.165, 11.062], [7.311, 5.014, 14.549], [2.458, 8.861, 9.532], [7.954, 4.515, 6.096], [6.515, 4.956, 10.17], [3.749, 8.804, 8.533], [10.024, 2.492, 7.518], [2.183, 3.877, 5.965], [6.655, 3.36, 9.707], [4.959, 3.397, 7.911], [10.181, 1.477, 11.985], [9.035, 5.53, 12.145], [3.728, 3.622, 5.535], [8.817, 10.15, 6.232], [9.662, 0.844, 5.5], [1.021, 2.878, 5.37], [1.15, 9.013, 8.531], [2.848, 4.201, 15.109], [6.484, 6.256, 9.182], [2.187, 6.271, 8.023], [10.079, 6.658, 11.621], [3.708, 3.952, 10.813], [5.723, 0.973, 8.311], [9.294, 8.759, 10.103], [5.141, 0.896, 13.877], [6.803, 7.678, 8.383], [1.872, 5.429, 5.557], [10.202, 9.527, 9.014], [5.679, 7.827, 7.214], [5.812, 4.51, 14.058], [5.149, 3.364, 6.284], [10.038, 2.383, 5.89], [9.385, 9.998, 7.733], [8.171, 4.303, 7.711], [5.798, 0.552, 6.728], [4.253, 2.502, 10.199], [9.48, 3.697, 8.46], [8.848, 3.365, 5.35], [10.015, 4.326, 12.687], [4.233, 8.568, 7.019], [7.854, 9.457, 10.551], [9.336, 2.926, 9.886], [7.244, 10.468, 6.349], [8.555, 5.945, 5.579], [9.135, 7.288, 6.299], [3.11, 3.682, 12.287], [5.452, 2.428, 9.084], [8.223, 7.359, 7.658], [0.26, 7.228, 6.476], [1.817, 6.752, 6.512], [8.934, 8.699, 5.497], [9.455, 1.44, 10.526], [0.936, 1.274, 22.843], [4.924, 4.766, 19.171], [3.53, 3.024, 21.758], [2.396, 10.158, 17.756], [8.779, 6.524, 21.735], [9.279, 3.08, 19.454], [2.414, 4.772, 21.463], [6.498, 3.007, 19.438], [7.659, 4.775, 21.451], [4.822, 4.841, 15.812], [4.901, 3.028, 23.232], [7.343, 10.018, 23.268], [6.195, 1.272, 22.855], [8.882, 10.108, 19.53], [3.531, 6.526, 21.756], [10.28, 1.192, 19.141], [8.777, 10.024, 21.734], [2.088, 3.021, 23.28], [0.876, 6.719, 18.653], [5.867, 8.017, 17.17], [0.131, -0.022, 14.538], [6.196, 4.774, 22.852], [10.146, 3.023, 23.21], [0.94, 4.771, 22.845], [6.236, 9.937, 18.978], [1.455, 8.627, 16.61], [6.092, 4.477, 17.437], [4.941, 1.28, 21.273], [4.941, 8.274, 21.272], [7.344, 6.524, 23.266], [2.086, 6.524, 23.272], [3.714, 9.996, 19.622], [7.66, 8.273, 21.448], [10.188, 1.277, 21.254], [1.518, 1.736, 18.444], [3.899, 6.76, 15.711], [10.188, 8.278, 21.255], [4.012, 0.974, 17.6], [7.593, 1.885, 12.902], [6.197, 8.271, 22.85], [10.212, 4.986, 19.023], [7.344, 3.025, 23.268], [0.94, 8.275, 22.843], [3.821, 6.487, 19.704], [3.529, 10.027, 21.755], [4.9, 10.027, 23.227], [6.267, 6.513, 19.183], [2.085, 10.024, 23.276], [5.216, 0.758, 15.89], [8.713, 4.907, 17.665], [7.728, 10.162, 17.62], [3.485, 8.195, 17.778], [10.147, 6.525, 23.21], [4.9, 6.525, 23.232], [3.892, 3.003, 19.582], [7.484, 6.561, 17.62], [8.948, 6.529, 19.58], [1.956, 6.356, 17.015], [8.981, 1.319, 17.551], [5.177, 1.334, 19.195], [8.777, 3.025, 21.735], [4.965, 8.202, 19.228], [2.412, 1.276, 21.46], [10.188, 4.772, 21.257], [1.025, 4.512, 17.542], [2.415, 8.278, 21.462], [4.938, 4.778, 21.272], [2.288, 1.157, 13.482], [10.144, 10.03, 23.209], [7.659, 1.273, 21.457], [0.833, 6.398, 15.33], [7.723, 3.088, 17.856], [1.302, 4.753, 13.858], [3.565, 4.914, 17.564], [0.77, 8.457, 14.71], [9.209, 2.638, 13.712], [7.028, 0.06, 13.431], [1.967, 6.291, 12.733], [8.58, 8.284, 17.466], [0.864, 9.91, 18.974], [4.182, 9.505, 15.676], [7.041, 10.275, 15.614], [10.092, 8.296, 19.087], [2.069, 1.02, 16.079], [4.622, 2.729, 15.784], [6.838, 6.083, 15.702], [0.923, 8.692, 12.629], [1.35, 0.194, 11.872], [2.478, 2.988, 17.06], [4.023, 2.607, 13.692], [8.108, 3.762, 15.217], [8.072, 0.58, 10.377]]}, "run_times": ["melt and quench of 2 cells with the learned potential PET-MAD, 64 runs (164 atoms): 2,241 to 4,167 s each on 4 vCPUs (AMD EPYC, Intel Xeon).", "r²SCAN relaxation, 127 runs (164 atoms): 98 to 1,196 s each on 16 vCPUs (AMD EPYC, Intel Xeon).", "HSE06 single point, 4 runs (164 atoms): 420 to 508 s each on 16 vCPUs (AMD EPYC)."]}